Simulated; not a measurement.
{"formula": "Zr3O3N2", "space_group": "Cm", "property": "surface energy and band edges", "of": {"face": "(2 0 -1)", "terminations": ["O, with Zr at 0.79 Å and O at 1.00 Å beneath it as cut", "O, with Zr at 0.76 Å and N at 0.91 Å beneath it as cut"]}, "method": {"name": "r²SCAN on a slab", "program": "dft"}, "notes": ["The cut isn't flat, but goes round some atoms.", "The cut breaks 10.4 Zr–O (2.07 to 2.28 Å) and 2.1 Zr–N (2.21 Å) bonds per nm², for the two new faces together.", "The slab's two sides differ, so its energy and stress are their means, and any pair of numbers is in the order of the terminations.", "The slab is bare and stoichiometric. A learned potential (PET-OMat) chose its cut.", "The remaining notes are on the crystal's structure and ground state.", "The gap in r²SCAN is typically 20 to 30% too narrow, by our tests."], "caution": "Some of these results are doubtful; see the notes after them.", "structure": {"cell": {"a": 10.599, "b": 4.053, "c": 10.655, "beta": 90.39}, "sites": [["Zr", "2a", 0, 0, 0], ["Zr", "2a", 0.0025, 0, 0.3707], ["Zr", "2a", 0.0473, 0, 0.6823], ["Zr", "2a", 0.665, 0, 0.1903], ["Zr", "2a", 0.7147, 0, 0.4939], ["Zr", "2a", 0.7173, 0, 0.8711], ["O", "2a", 0.5504, 0, 0.0058], ["O", "2a", 0.6104, 0, 0.6866], ["O", "2a", 0.8093, 0, 0.046], ["O", "2a", 0.8124, 0, 0.3187], ["O", "2a", 0.8975, 0, 0.8155], ["O", "2a", 0.9018, 0, 0.5503], ["N", "2a", 0.0934, 0, 0.1785], ["N", "2a", 0.1531, 0, 0.8607], ["N", "2a", 0.1578, 0, 0.516], ["N", "2a", 0.5596, 0, 0.3595]], "relaxed_in": "r²SCAN", "starting_structure": "a calculated one from the Materials Project", "slab": {"atoms": 80, "thickness_A": 23.8, "surface_cell": {"a": 4.05, "b": 12.04, "gamma": 80.3}}}, "values": {"mean_surface_energy_J_per_m2": null, "ionisation_energy_eV": null, "electron_affinity_eV": null}, "ground_state": {"method": "r²SCAN", "program": "dft", "energy_above_hull_meV_per_atom": 3, "magnetic_order": "none"}, "notes_on_the_results": {"notes": ["As cut, the slab has an electric field inside, from a polar cut or from charge that passes between its sides, and it wasn't relaxed. Another termination of this face needn't have one. Such a field tilts a slab's levels, and makes its energy depend on its thickness. So its figures are unreliable, and none is given as a value."], "on_the_method": {"known_error": "None applies, since it gives no value."}}, "run_times": {"this_property": ["The learned potential PET-OMat, first guess at the structure, which DFT may not use (16 atoms): 10 s on 4 vCPUs (AMD EPYC).", "The learned potential PET-OMat, screening and relaxations of candidate slabs, 5 runs (at most 128 atoms): from 47 s (1 face) to 13 min (17 faces) on 16 vCPUs (AMD EPYC), summing to 21 min.", "r²SCAN relaxation in a fixed cell, 2 runs (4 k-points, cell with vacuum): 58 s (96 atoms, 7 steps) and 1.9 min (144 atoms, 6 steps) on 16 vCPUs (AMD EPYC).", "r²SCAN single point, 11 runs: from 19 s (32 atoms, 25 k-points, cell with vacuum) to 6.5 min (80 atoms, 70 k-points, cell with vacuum) on 16 vCPUs (AMD EPYC), summing to 19 min.", "r²SCAN single point, 5 runs (16 atoms): from 13 s (48 k-points) to 19 s (56 k-points) on 4 vCPUs (AMD EPYC), summing to 77 s.", "r²SCAN single point with band energies (144 atoms, 4 k-points, bands at 14 k-points, cell with vacuum): 3.0 min on 16 vCPUs (AMD EPYC).", "r²SCAN single point with band energies, 2 runs (16 atoms, bands at 1 k-point): 10 s (24 k-points) and 11 s (30 k-points) on 4 vCPUs (AMD EPYC).", "HSE06 single point with band energies (16 atoms, 24 k-points, bands at 4 k-points): 26 s on 16 vCPUs (AMD EPYC).", "HSE06 single point (96 atoms, 4 k-points, cell with vacuum): 38 min on 32 vCPUs (AMD EPYC).", "Together these used 33 vCPU-hours.", "These runs were for 5 cuts of its faces together."]}}